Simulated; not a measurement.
{"film": "amorphous SiOₓ with x = 1.5", "guest": "Os", "method": "Plane-wave PAW DFT in our DFT code, at Γ, in fixed periodic cells with one added atom of the guest. Many starts were proposed by a learned potential, and r²SCAN found every structure here, with a cutoff of 330 eV, coarse grids and a held total spin. Energies are single points at those structures, with a free spin and the program's search for lower electronic states, in r²SCAN, r²SCAN+rVV10 and PBEsol at 570 eV, and in HSE06 and DD-PBE0 at 510 eV. (The cutoffs are smooth, and the program's warnings quote their upper ends, 10% higher.) Another method may prefer another site, spin or path than r²SCAN's. DD-PBE0 is PBE0 with 1/ε∞ of exact exchange, here 0.39. A full shell with a wide gap was tested for a magnetic state only in r²SCAN. There is no spin–orbit coupling, and no thermal or zero-point term. A cell's highest filled and lowest empty Kohn–Sham levels are given where they lie at the guest, shifted for its images, which can put them outside the gap.", "cells": "The film is modelled by 5 periodic cells, with no surface, which were chosen from 12 for a low energy and a wide gap. Each was built from chosen groups, with no dangling bond, by Wooten, Winer and Weaire's bond switching on our own rough springs, at a chosen 2.2 g/cm³, so its chemistry is assumed, and a deposited film has more defects. The learned potential PET-MAD-S 1.6 then relaxed each, with or without a brief anneal, and kept whichever of 60 or more local disturbances lowered it, and r²SCAN+rVV10 relaxed it to zero stress. This record uses 2 of them.", "check_against_measurements": "We found no measured energy of solution or charge level to check these against. Ten ions' bonds in silica, two silicate glasses and As₂Se₃ were a mean of 3.7% from those in X-ray absorption, and mostly too long, which missed our mark of 3%. The measured ions have compensating charges nearby, which these lack, and six are in a glass of another composition.", "known_errors": "Cells scatter by a median 0.14 eV, and in 10 trials another seed's first search moved the stablest energy by a mean of 0.15 eV (each about 6% of a typical one), and at worst by 0.65 eV. In cells four times as large, 9 energies at charge +1 moved by a mean of 0.02 eV (about 1%), 16 at +2 by 0.10 eV (2%), and 10 at higher charges by 0.25 eV (5%), and at worst by 0.53 eV. About a tenth of charged sites have a potential that is centred away from the guest, and can be further off. VASP's r²SCAN, at the same structures, differed from 21 energies of solution by a mean of 0.04 eV (1.5%). A search twice as hard found a site over 0.1 eV lower for 16 of 81 charges, and ended that much higher for 3. Real films have rarer and deeper sites, and other defects, than a few small cells do, and their density may differ.", "film_alone": {"atoms_in_a_cell": {"Si": 44, "O": 66}, "density_g_per_cm3": 2.22, "r²SCAN_permittivity_at_Γ_as_a_median_of_three_cells": {"static": 4.45, "optical": 2.58}, "gap_at_Γ_eV": {"r²SCAN": 3.25, "r²SCAN+rVV10": 3.2, "PBEsol": 2.83, "HSE06": 4.02, "DD-PBE0": 5.84}}, "definitions": "An energy of solution is that of moving one atom from its own crystal (hcp Os, relaxed in each semilocal method on a dense mesh), or from the vacuum, to the lowest site found in a cell. Any electrons go to or from the middle of that method's gap. A real contact sets another Fermi level, and each eV higher adds the charge × 1 eV, so a negative energy needn't mean that the metal dissolves. A charge is the whole cell's, and needn't be the guest's oxidation state. Its images are corrected by Kumagai and Oba's scheme. Charges from −1 to +3 were tried. A learned potential relaxed over 100 starts in a cell, in its voids and its bonds, and at each charge r²SCAN relaxed the lowest few and some others. The guest replaces no atom, so a slow reaction with the film could end lower. A charge has values only if r²SCAN leaves no loose electron, hole or spin in the film in at least half of the cells, though the film's own bonds may take up or give a pair of electrons. A level under 0 or over the gap lies in a band. Two of the film's atoms count as bonded up to 0.33 Å over their covalent radii's sum, unless both are Si, Ge, B or P and they share two or more N, O or C neighbours. A bond is listed as broken or made only if their distance also changes by over 0.5 Å, and a metal's contacts with metals, Si or Ge aren't listed.", "stablest_charge_at_mid-gap": {"r²SCAN": "0", "r²SCAN+rVV10": "0", "PBEsol": "0", "HSE06": "0", "DD-PBE0": "0"}, "its_mean_energy_of_solution_eV": {"from_its_crystal": {"r²SCAN": 2.22, "r²SCAN+rVV10": 2.26, "PBEsol": 2.29}, "from_the_free_atom": {"r²SCAN": -5.87, "r²SCAN+rVV10": -6.3, "PBEsol": -7.18, "HSE06": -5.18, "DD-PBE0": -4.7}}, "references'_moments_μB": {"the_free_atom": 4.0}, "mean_charge_levels_over_the_valence_edge_eV": {"r²SCAN": {"+2/+1": -0.15, "+1/0": 0.4, "0/−1": 2.24}, "r²SCAN+rVV10": {"+2/+1": -0.16, "+1/0": 0.39, "0/−1": 2.23}, "PBEsol": {"+2/+1": -0.21, "+1/0": 0.16, "0/−1": 1.93}, "HSE06": {"+2/+1": 0.34, "+1/0": 0.83, "0/−1": 2.72}, "DD-PBE0": {"+2/+1": 1.27, "+1/0": 1.82, "0/−1": 3.77}}, "methods_agree_on": {"the_stablest_charge": true, "the_sign_from_its_crystal": true, "the_sign_from_the_free_atom": true}, "by_charge": {"−1": {"mean_from_its_crystal_eV": {"r²SCAN": 2.83, "r²SCAN+rVV10": 2.88, "PBEsol": 2.8}, "mean_from_the_free_atom_eV": {"r²SCAN": -5.25, "r²SCAN+rVV10": -5.68, "PBEsol": -6.66, "HSE06": -4.47, "DD-PBE0": -3.85}, "r²SCAN_lowest_sites": {"cell 1": {"from_its_crystal_eV": 2.87, "charge_correction_in_that_eV": 0.33, "film's_bonds_changed": {"broken": {"Si–Si": 1, "Si–O": 1}, "made": {"Si–O": 1}}, "neighbours_Å": "Si 2.17, Si 2.18, Si 2.39, Si 2.48, Si 2.50, Si 2.60", "cell's_moment_μB": 1.0, "guest's_Hirshfeld_moment_μB": 0.39, "highest_filled_level": {"over_the_film's_valence_edge_eV": 2.55, "share_on_the_guest": 0.32}, "lowest_empty_level": {"over_the_film's_valence_edge_eV": 3.48, "share_on_the_guest": 0.31}, "atoms_within_3.6_Å_of_the_guest_xyz": "Si -1.76 -0.43 -1.20; Si 1.22 -0.83 -1.61; Si -0.33 -1.75 1.59; Si 0.87 1.89 -1.35; Si -1.81 1.46 0.92; Si 1.86 -1.52 0.98; O 1.67 1.30 2.55; O 0.58 -1.75 -2.80; O -1.85 1.16 2.55; O -2.10 0.29 -2.62; Si 2.82 0.33 1.88; O 0.11 1.82 -2.88; O -3.08 -1.26 -0.82; O 0.33 3.34 -0.74; O -0.77 -1.29 3.14; O 2.79 -0.68 -2.01"}, "cell 2": {"from_its_crystal_eV": 2.8, "charge_correction_in_that_eV": 0.35, "film's_bonds_changed": {"broken": {"Si–Si": 2}, "made": {"Si–Si": 1}}, "neighbours_Å": "Si 2.29, Si 2.35, Si 2.38, Si 2.44, Si 2.65", "cell's_moment_μB": 1.0, "guest's_Hirshfeld_moment_μB": 0.48, "highest_filled_level": {"over_the_film's_valence_edge_eV": 1.68, "share_on_the_guest": 0.34}, "lowest_empty_level": {"over_the_film's_valence_edge_eV": 2.62, "share_on_the_guest": 0.38}, "atoms_within_3.6_Å_of_the_guest_xyz": "Si 2.07 0.28 -0.93; Si 1.18 1.62 1.23; Si 1.01 -2.15 0.19; Si -1.16 -1.72 1.29; Si -2.60 0.48 0.14; O -0.05 -2.96 1.20; O 0.45 1.81 2.71; O 1.08 -2.84 -1.30; O 2.19 1.14 -2.32; O 2.81 1.41 1.67; O -3.35 -0.15 -1.24"}}}, "0": {"mean_from_its_crystal_eV": {"r²SCAN": 2.22, "r²SCAN+rVV10": 2.26, "PBEsol": 2.29}, "mean_from_the_free_atom_eV": {"r²SCAN": -5.87, "r²SCAN+rVV10": -6.3, "PBEsol": -7.18, "HSE06": -5.18, "DD-PBE0": -4.7}, "r²SCAN_lowest_sites": {"cell 1": {"from_its_crystal_eV": 2.1, "film's_bonds_changed": {"broken": {"Si–Si": 1, "Si–O": 1}, "made": {"Si–O": 1}}, "neighbours_Å": "Si 2.17, Si 2.19, Si 2.41, Si 2.56, Si 2.59, Si 2.60", "cell's_moment_μB": 0, "highest_filled_level": {"over_the_film's_valence_edge_eV": 0.4, "share_on_the_guest": 0.25}, "lowest_empty_level": {"over_the_film's_valence_edge_eV": 2.55, "share_on_the_guest": 0.31}, "atoms_within_3.6_Å_of_the_guest_xyz": "Si -1.77 -0.45 -1.17; Si 1.27 -0.82 -1.58; Si -0.38 -1.86 1.49; Si 0.86 1.89 -1.50; Si -1.97 1.48 0.77; Si 1.82 -1.65 0.86; O 1.45 1.11 2.34; O -1.85 1.06 2.36; Si 2.74 0.25 1.75; O 0.58 -1.73 -2.74; O -2.06 0.18 -2.64; O 0.27 3.30 -0.84; O -0.86 -1.39 3.01; O -3.08 -1.29 -0.82; O 0.08 1.74 -2.98; O 2.82 -0.63 -2.03"}, "cell 2": {"from_its_crystal_eV": 2.33, "film's_bonds_changed": {"broken": {"Si–Si": 3}}, "neighbours_Å": "Si 2.15, Si 2.24, Si 2.40, Si 2.43, O 2.45", "cell's_moment_μB": 0, "highest_filled_level": {"over_the_film's_valence_edge_eV": 0.48, "share_on_the_guest": 0.27}, "lowest_empty_level": {"over_the_film's_valence_edge_eV": 1.99, "share_on_the_guest": 0.36}, "atoms_within_3.6_Å_of_the_guest_xyz": "Si 0.39 -1.94 -0.84; Si -0.70 0.69 -2.02; Si -2.35 -0.34 0.33; Si 0.29 -1.14 2.12; O 2.24 0.80 0.57; Si 2.28 0.06 2.10; O -0.86 3.11 0.33; O -0.65 -3.12 -1.01; O -1.53 2.11 -2.13; O -2.73 -0.37 1.95; O 1.77 -2.48 -1.45; O -0.39 2.13 2.67; O -1.29 -0.28 -3.19"}}}, "+1": {"mean_from_its_crystal_eV": {"r²SCAN": 3.44, "r²SCAN+rVV10": 3.46, "PBEsol": 3.54}, "mean_from_the_free_atom_eV": {"r²SCAN": -4.65, "r²SCAN+rVV10": -5.1, "PBEsol": -5.93, "HSE06": -3.99, "DD-PBE0": -3.6}, "r²SCAN_lowest_sites": {"cell 1": {"from_its_crystal_eV": 3.39, "charge_correction_in_that_eV": 0.31, "film's_bonds_changed": {"broken": {"Si–Si": 3, "Si–O": 1}, "made": {"Si–O": 3}}, "neighbours_Å": "Si 2.21, O 2.25, Si 2.31, Si 2.32, Si 2.46", "cell's_moment_μB": 1.0, "guest's_Hirshfeld_moment_μB": 0.43, "highest_filled_level": {"over_the_film's_valence_edge_eV": 0.03, "share_on_the_guest": 0.3}, "lowest_empty_level": {"over_the_film's_valence_edge_eV": 1.02, "share_on_the_guest": 0.36}, "atoms_within_3.6_Å_of_the_guest_xyz": "Si -1.82 -0.93 -0.85; O 1.33 1.06 1.47; Si 1.24 -1.43 -1.32; Si -0.78 1.77 -1.29; Si -0.16 -1.82 1.65; Si 0.55 0.11 2.63; O -1.61 2.68 -0.16; O 0.46 2.59 -1.88; O 2.47 -0.63 -2.02; O 2.03 -2.60 -0.43; O -0.66 1.05 3.18; O -3.04 -1.57 0.42; O 0.56 -2.34 -2.51; O -2.03 -1.93 -2.09; O -1.84 1.61 -2.55"}, "cell 2": {"from_its_crystal_eV": 3.48, "charge_correction_in_that_eV": 0.32, "film's_bonds_changed": {"broken": {"Si–Si": 3}}, "neighbours_Å": "Si 2.18, Si 2.23, O 2.40, Si 2.43, Si 2.45", "cell's_moment_μB": 1.0, "guest's_Hirshfeld_moment_μB": 0.36, "highest_filled_level": {"over_the_film's_valence_edge_eV": -0.67, "share_on_the_guest": 0.27}, "lowest_empty_level": {"over_the_film's_valence_edge_eV": 0.33, "share_on_the_guest": 0.33}, "atoms_within_3.6_Å_of_the_guest_xyz": "Si 0.42 -1.96 -0.87; Si -0.87 0.49 -2.00; O 2.23 0.79 0.44; Si 0.25 -1.25 2.06; Si -2.41 -0.36 0.30; Si 2.27 0.00 1.93; O -0.82 2.95 0.28; O -1.46 1.99 -2.17; O -0.63 -3.12 -1.05; O -0.37 2.04 2.63; O -2.75 -0.35 1.92; O 1.81 -2.47 -1.45; O -1.41 -0.48 -3.17"}}}, "+2": {"mean_from_its_crystal_eV": {"r²SCAN": 5.2, "r²SCAN+rVV10": 5.22, "PBEsol": 5.16}, "mean_from_the_free_atom_eV": {"r²SCAN": -2.88, "r²SCAN+rVV10": -3.34, "PBEsol": -4.3, "HSE06": -2.32, "DD-PBE0": -1.96}, "r²SCAN_lowest_sites": {"cell 1": {"from_its_crystal_eV": 4.95, "charge_correction_in_that_eV": 1.27, "film's_bonds_changed": {"broken": {"Si–Si": 3, "Si–O": 1}, "made": {"Si–O": 3}}, "neighbours_Å": "O 2.20, Si 2.25, Si 2.33, Si 2.33, Si 2.41", "cell's_moment_μB": 0, "lowest_empty_level": {"over_the_film's_valence_edge_eV": 0.13, "share_on_the_guest": 0.38}, "atoms_within_3.6_Å_of_the_guest_xyz": "O 1.20 1.02 1.53; Si -1.90 -0.91 -0.80; Si -1.00 1.77 -1.14; Si 1.14 -1.52 -1.35; Si -0.33 -1.67 1.71; O 0.46 2.24 -1.61; Si 0.41 0.19 2.78; O 2.37 -0.67 -1.99; O -1.77 2.70 -0.03; O 1.87 -2.61 -0.35; O -2.11 -1.93 -2.01; O -3.11 -1.52 0.50; O 0.45 -2.42 -2.51; O -1.97 1.65 -2.44; O -0.76 1.18 3.29"}, "cell 2": {"from_its_crystal_eV": 5.46, "charge_correction_in_that_eV": 1.29, "film's_bonds_changed": {"broken": {"Si–Si": 2}}, "neighbours_Å": "Si 2.20, Si 2.29, Si 2.31, O 2.36, Si 2.62, Si 2.64", "cell's_moment_μB": 0, "lowest_empty_level": {"over_the_film's_valence_edge_eV": -0.44, "share_on_the_guest": 0.35}, "atoms_within_3.6_Å_of_the_guest_xyz": "Si 0.36 -1.92 -1.02; Si -0.12 -1.28 1.89; Si -1.16 0.51 -1.93; O 2.15 0.97 0.16; Si -2.59 -0.27 0.24; Si 2.12 0.10 1.58; O -0.95 3.12 0.21; O -0.77 -3.01 -1.14; O -0.54 2.14 2.52; O -1.48 2.07 -2.18; O 1.69 -2.42 -1.70; O -2.94 -0.18 1.84; O 0.79 -2.58 2.21; O -1.71 -0.43 -3.10"}}}}, "charges_with_no_value": {"+3": "In r²SCAN a hole lies in the film, or in a new bond between its anions, in most or all of the cells."}, "doubts": ["Some of these results are doubtful; see the notes after them."], "notes_on_the_results": {"doubts": ["At charge +1 in cell 1, the film ends 0.16 eV lower in r²SCAN once the guest is taken out again, and that gain isn't counted.", "At charge +2 in cell 1, the film ends 0.16 eV lower in r²SCAN once the guest is taken out again, and that gain isn't counted."]}, "run_times": ["the guest's starting places, by geometry alone, 2 runs: 9 s each on 4 vCPUs (AMD EPYC 9755).", "relaxations with a learned potential, and not DFT, 20 runs (111 atoms): 6 to 21 s each on one shared H100.", "relaxations at each charge, in r²SCAN at the searches' cutoff, in our DFT code, 2 runs (111 atoms): 244 to 285 s each on one H100.", "single points in r²SCAN, then r²SCAN+rVV10, then PBEsol, with the search for lower states, in our DFT code, 10 runs (110 to 111 atoms): 56 to 504 s each on 8 vCPUs (AMD EPYC, AMD EPYC 9755).", "single points in HSE06, then DD-PBE0, with the search for lower states, in our DFT code, 2 runs (110 atoms): 13 to 14 s each on one H200.", "relaxations of the film with the guest taken out, in r²SCAN at the searches' cutoff, in our DFT code, 2 runs (110 atoms): 356 to 399 s each on 4 vCPUs (AMD EPYC 9755).", "single points in r²SCAN, with the search for lower states, in our DFT code (110 atoms): 183 s on 8 vCPUs (AMD EPYC 9755).", "single points in HSE06, then DD-PBE0, with the search for lower states, in our DFT code, 8 runs (111 atoms): 23 to 45 s each on one H100.", "the free atom in r²SCAN, in our DFT code (1 atoms): 30 s on 8 vCPUs (AMD EPYC).", "the free atom in r²SCAN+rVV10, in our DFT code (1 atoms): 38 s on 8 vCPUs (AMD EPYC).", "the free atom in PBEsol, in our DFT code (1 atoms): 22 s on 8 vCPUs (AMD EPYC).", "the free atom in HSE06, in our DFT code (1 atoms): 49 s on 8 vCPUs (AMD EPYC).", "the free atom in DD-PBE0, in our DFT code (1 atoms): 81 s on 8 vCPUs (AMD EPYC 9755).", "the guest's own crystal, relaxed in r²SCAN, in our DFT code (2 atoms): 19 s on 8 vCPUs (AMD EPYC).", "the guest's own crystal, relaxed in r²SCAN+rVV10, in our DFT code (2 atoms): 22 s on 8 vCPUs (AMD EPYC).", "the guest's own crystal, relaxed in PBEsol, in our DFT code (2 atoms): 13 s on 8 vCPUs (AMD EPYC)."]}